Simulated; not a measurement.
{"formula": "Ga7AlO12", "space_group": "P-1", "property": "point defect", "of": {"defect": "Mg on Al's site"}, "method": {"name": "HSE06 supercell at one k-point, with the atoms held where r²SCAN left them after a search in PBEsol, and corrected for its size", "program": "VASP 6.6.1, with our DFT code for the band gap and the permittivities, and pydefect 0.10.1 for the correction", "known_error": "Only two deep acceptors' levels were checked, which were 0.06 and 0.13 eV deeper than measured; it binds localised holes less deeply than our study in r²SCAN, by up to 2 eV in the widest gaps."}, "notes": ["Charges from +1 to −1 were calculated, in a supercell of 120 atoms whose images lie 9.7 Å apart. There, at one mean-value k-point, away from Γ, VASP relaxed seven defect structures with PBEsol, and then, with r²SCAN, the best at each charge that the defect held. A relaxation stops, often at its first step in the second functional, once it is predicted to gain under 4 meV more in the first or 8 meV in the second, and that gain is counted. One that runs out of steps may have up to 50 meV left. The size correction (after Kumagai and Oba) uses a static permittivity of 9.6 to 12.1 by axis.", "Only the nearest neighbours are listed, so longer bonds may be left out.", "The remaining notes are on the crystal's structure and ground state.", "The gap in r²SCAN is typically 20 to 30% too narrow, by our tests."], "caution": "Some of these results are doubtful; see the notes after them.", "values": {"host_band_gap_eV": 4.38, "stable_charges": [0, -1], "further_charges_may_be_stable": true, "transition_levels": [{"charges": "0/-1", "above_valence_band_eV": 0.69, "below_conduction_band_eV": 3.69}]}, "structure": {"cell": {"a": 7.48, "b": 7.593, "c": 8.363, "alpha": 72.73, "beta": 75.3, "gamma": 67.4}, "sites": [["Ga", "2i", 0.0273, 0.291, 0.2881], ["Ga", "2i", 0.0935, 0.0899, 0.7048], ["Ga", "2i", 0.1635, 0.6586, 0.0444], ["Ga", "2i", 0.2259, 0.4576, 0.4614], ["Ga", "2i", 0.2768, 0.0415, 0.0368], ["Ga", "2i", 0.3427, 0.8434, 0.4545], ["Ga", "2i", 0.4102, 0.4113, 0.7969], ["Al", "2i", 0.4709, 0.21, 0.2102], ["O", "2i", 0.0376, 0.3103, 0.5267], ["O", "2i", 0.0516, 0.276, 0.0557], ["O", "2i", 0.1235, 0.8831, 0.618], ["O", "2i", 0.1249, 0.8677, 0.1315], ["O", "2i", 0.197, 0.4721, 0.6954], ["O", "2i", 0.2207, 0.4358, 0.2195], ["O", "2i", 0.2924, 0.0622, 0.2753], ["O", "2i", 0.3099, 0.0189, 0.8047], ["O", "2i", 0.3752, 0.6338, 0.3697], ["O", "2i", 0.3802, 0.6229, 0.878], ["O", "2i", 0.4496, 0.2231, 0.4359], ["O", "2i", 0.4619, 0.1936, 0.9779]], "relaxed_in": "r²SCAN", "starting_structure": "an ordered model of a disordered alloy, made by putting other elements into a structure from the Materials Project or the Crystallography Open Database and relaxing it with the learned potential PET-OMat"}, "ground_state": {"method": "r²SCAN", "program": "our DFT code", "energy_above_hull_meV_per_atom": 2, "magnetic_order": "none"}, "notes_on_the_results": {"notes": ["VASP then ran HSE06 on three of the defect's structures and on the perfect cell, with the atoms held. Those are the states that were stable in r²SCAN or might become so, and the hybrid hasn't tested any other charge. The valence-band top is the perfect cell's highest level, moved by r²SCAN's step from its k-point to the true top, and the gap of 4.4 eV is HSE06's by our DFT code.", "As the Fermi level rises through the gap, the defect's charge goes from 0 to −1. (0/−1) lies 0.69 eV above the valence-band top and 3.69 eV below the conduction-band bottom. No positive state was found to be stable in the gap (but no starting structure put a second hole into the first one's distortion).", "Counting from the valence-band top, the study from r²SCAN's energies, in the same gap, has (0/−1) at 1.25 eV. That study's energy at a charge of 0 isn't plain r²SCAN's, whose self-interaction tends to spread a carrier. The trapped hole's energy is taken from its orbital, as calculated in the same structure without that carrier.", "At a charge of −1, it has 6 O at 1.97 to 2.12 Å, where Al had 6 O at 1.87 to 2.00 Å. At a charge of 0, with one unpaired electron and 65% of the atoms' spin on one O, it has 6 O at 2.00 to 2.10 Å, where Al had 6 O at 1.87 to 2.00 Å.", "With self-interaction taken out, the study in r²SCAN traps a hole 1.25 eV from the valence-band top, at a charge of 0. Methods can differ by half an eV or more on such a carrier, even on one structure.", "HSE06 often makes so wide a gap too narrow, by a few tenths of an eV or, in the widest, by over 2 eV, so levels may lie further from one edge or both than is given, and one just inside the true gap may be missed."]}, "run_times": {"this_property": ["Our DFT code, r²SCAN single point (40 atoms, 3×3×3 k-mesh): 16 s on 4 vCPUs (AMD EPYC 9R45).", "Our DFT code, HSE06 single point with band energies (40 atoms, 18 k-points, bands at 1 k-point): 4.1 min on 16 vCPUs (AMD EPYC).", "Our DFT code, r²SCAN single point with band energies (40 atoms, 48 k-points, bands at 4 k-points): 19 s on 16 vCPUs (AMD EPYC).", "Our DFT code, r²SCAN DFPT Γ-point phonons, permittivity and Born charges with their ground state (40 atoms, 3×3×3 k-mesh, further k-points of its own for the field's response): 4.3 min on 16 vCPUs (AMD EPYC).", "pydefect, finite-size charge corrections, 16 runs: 1 to 6 s each on 4 vCPUs, summing to 47 s.", "Its runs, timed or not, include those on the perfect crystal, and the semilocal search for the defect's structures."]}}